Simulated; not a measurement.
{"formula": "VO(PO4)", "space_group": "P4_2/mbc", "property": "relaxed structure and formation energy", "method": {"name": "r²SCAN", "program": "dft", "known_error": "On oxides and halides in our tests, it missed measured formation enthalpies by 0.07 eV per atom and volumes by 1% on average. Its competing phases and elements may have used any of our builds. Put on one zero, their energies agreed within 0.13 meV per atom in nine of ten, but about one magnetic run in fifty ended in another state."}, "notes": ["A learned potential took the relaxation's first steps, and DFT finished it. No distortion of lower symmetry was looked for, except any that an order of spins or orbitals brings, so the crystal may be unstable against one.", "The hull is built from a list of measured and predicted phases of these elements, in the same method. Most of those were relaxed by a learned potential and then loosely by DFT, which in a few left the potential's cell as it was.", "In our tests the cohesive energies of 22 transition metals missed by 0.4 eV per atom on average, and a compound carries its elements' errors in proportion.", "A label such as P1 counts that element's sites, in the structure's order.", "The formation energy is relative to bcc V, black P (measured enthalpies usually start from red P or else from white P, which lies higher) and O₂ molecules.", "In our tests on thirteen oxides of pentavalent V, the gap in r²SCAN was from 13% narrower than the measured one to 30% wider, and more often wider."], "structure": {"cell": {"a": 9.094, "c": 8.648}, "sites": [["V", "8h", 0.092, 0.2492, 0], ["P", "4b", 0, 0, 0.25], ["P", "4d", 0, 0.5, 0.25], ["O", "8h", 0.2528, 0.3092, 0], ["O", "16i", 0.0042, 0.6378, 0.149], ["O", "16i", 0.0968, 0.0992, 0.1495]], "relaxed_in": "r²SCAN", "before_relaxation": {"source": "a calculated one from the Materials Project", "space_group": "P4_2/mbc", "cell": {"a": 9.376, "c": 8.746}, "sites": [["V", "8h", 0.0862, 0.2503, 0], ["P", "4b", 0, 0, 0.25], ["P", "4d", 0, 0.5, 0.25], ["O", "8h", 0.2478, 0.3056, 0], ["O", "16i", 0.0044, 0.6351, 0.1499], ["O", "16i", 0.0886, 0.1025, 0.1499]]}}, "values": {"formation_energy_eV_per_atom": -2.421, "energy_above_hull_meV_per_atom": 11, "cohesive_energy_eV_per_atom": 5.6, "band_gap_eV": 2.12, "gap_is_direct": true, "least_direct_gap_eV": 2.12, "density_g_per_cm3": 3.01, "volume_Å3_per_atom": 12.77, "magnetic_order": "none", "dimensions_of_bonding": 3, "is_polar": false, "nearest_neighbours_Å": {"P–O": 1.53, "V–O": 1.56}, "neighbours": {"V": "5 O (1 at 1.56, 2 at 1.87 and 2 at 1.88 Å) [VO₅ square pyramid]", "P1": "4 O at 1.53 Å", "P2": "4 O at 1.53 Å", "O1": "1 V at 1.56 Å", "O2": "1 P at 1.53 Å and 1 V at 1.87 Å (P–O–V 147°)", "O3": "1 P at 1.53 Å and 1 V at 1.88 Å (P–O–V 144°)"}, "lowest_mixture_of_other_formulas": [{"formula": "V2(PO4)3", "space_group": "P2_1/c", "share_of_atoms": 0.809, "formation_energy_eV_per_atom": -2.405, "structure_is_from": "the Materials Project"}, {"formula": "V2O5", "space_group": "P4/n", "share_of_atoms": 0.167, "formation_energy_eV_per_atom": -2.478, "structure_is_from": "our own calculations"}, {"formula": "O2", "space_group": "C2/m", "share_of_atoms": 0.024, "formation_energy_eV_per_atom": -0.028, "structure_is_from": "the Materials Project"}], "energy_above_that_mixture_meV_per_atom": -61}, "measured": ["Measured on VOPO4 (phase not stated): formation enthalpy -1658.5 kJ/mol (298 K).", "Measured on VPO5 (Pnma): volume 11.87 Å³/atom (diffraction)."], "notes_on_the_results": {"notes": ["Through its 5 O, V shares corners with 4 P. Through its 4 O, each P shares corners with 4 V.", "The crystal lies 11 meV per atom above another structure of this formula, a measured one (COD 1526138) in space group Pnma. That structure has a formation energy of −2.432 eV per atom and 11.9 Å³ per atom, and is listed with 28 atoms in its primitive cell. On its own mesh of k-points, that structure's gap is 2.0 eV in r²SCAN.", "The V₂O₅ in the mixture lies 12 meV per atom below a measured form, which is in space group Pmmn (COD 2020756).", "No moments survive from a start with parallel spins.", "The band gap is direct, at Γ."]}, "run_times": {"relaxation_and_ground_state": ["The learned potential PET-OMat, first guess at the structure, which DFT may not use (56 atoms): 11 s on 4 vCPUs (AMD EPYC).", "r²SCAN single point, 2 runs (56 atoms): 15 s (54 k-points) and 18 s (3×3×3 k-mesh, spin-polarised) on 16 vCPUs (AMD EPYC).", "r²SCAN relaxation (56 atoms, 3×3×3 k-mesh, 7 steps): 22 s on 16 vCPUs (AMD EPYC).", "r²SCAN single point with band energies, 2 runs (56 atoms, 3×3×3 k-mesh): 11 s (bands at 5 k-points) and 31 s (bands at 52 k-points) on 16 vCPUs (AMD EPYC).", "Together these used 27 vCPU-minutes."]}}